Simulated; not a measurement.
{"formula": "TbPuPBr2", "space_group": "P3m1", "property": "magnetic ground state among collinear orders", "method": {"name": "r²SCAN+rVV10", "program": "our DFT code", "known_error": "On compounds of Ce, Yb and the actinides in our tests, it told rightly whether a magnet has a net moment or is an antiferromagnet in 29 of 41, and gave moments to 30 of 43 that have no magnetic order."}, "notes": ["The moments are spins alone, and a site's is that within a sphere whose radius is about 0.4 of its atom's shortest bond.", "The values with spin–orbit coupling rest on a further run, with no atom moved and the spins started along c. All the others leave it out. That run, and the one without it on the same k-points, are VASP's in r²SCAN, since our DFT code can't add it with our PAW files that hold 4f electrons in the core. VASP's hold them there too. A small change in an actinide's spin doesn't show that the coupling matters little.", "The polarisation is averaged over about 0.1 eV.", "Tb is calculated as trivalent, with its 4f electrons held in the core, so their moment and levels are left out. Its PAW file is pslibrary's, regenerated with an added f projector that was set by agreement with VASP.", "A partly filled 5f shell has several states in r²SCAN, and a calculation can end in one that is up to 0.1 eV per atom above the lowest, with another gap and another ranking of the magnetic orders. In our tests, r²SCAN's volumes for metals with moments on plutonium ran from 6% too small to 10% too large.", "The moments on plutonium are the spins alone, without the orbital moment, which opposes the spin and is usually as large or larger. The real moments on plutonium, and their order, may be quite different, and in many such metals they vanish. With five 5f electrons plutonium's real moment is about 1 μB at most, and with six it is zero, so a larger spin here doesn't mean a larger real moment.", "DFT can miss strong correlation in the 5f bands of plutonium, so the real states at the Fermi level may be quite different.", "Without a U, r²SCAN+rVV10 can turn an insulating oxide or halide with moments into a metal.", "The ground state's values with spin–orbit coupling are our DFT code's without it, plus the changes that VASP finds in r²SCAN, since our DFT code can't add it with our PAW files that hold 4f electrons in the core.", "r²SCAN+rVV10 can give a metal moments that are too large, or that the real one lacks, and can choose the wrong order."], "caution": "Some of these results are doubtful; see the notes after them.", "structure": {"cell": {"a": 4.005, "c": 9.944}, "sites": [["Tb", "1a", 0, 0, 0], ["Pu", "1b", "1/3", "2/3", 0.3167], ["P", "1c", "2/3", "1/3", 0.1541], ["Br", "1a", 0, 0, 0.5058], ["Br", "1b", "1/3", "2/3", 0.8197]], "relaxed_in": "r²SCAN+rVV10", "starting_structure": "a calculated one from the Open Quantum Materials Database"}, "values": {"magnetic_order_without_4f_moments": "ferromagnetic", "kind_of_order_is_decided_in_this_method": false, "net_moment_without_4f_moments_μB_per_formula_unit": 5.61, "magnetisation_without_4f_moments_T": 0.47, "site_moments_without_4f_moments_μB": {"Pu": 4.92, "P": -0.06}, "spin_polarisation_at_fermi_level_percent_without_4f_moments": 33, "with_spin_orbit": {"sizes_of_spin_moments_without_4f_moments_μB": {"Pu": 4.71}, "net_spin_moment_without_4f_moments_μB_per_formula_unit": 5.37}, "without_it_on_the_same_k_points": {"sizes_of_spin_moments_without_4f_moments_μB": {"Pu": 4.88}, "net_spin_moment_without_4f_moments_μB_per_formula_unit": 5.57}, "list_of_orders": [{"order": "spins opposed in none of the Pu–Pu pairs at 4.01 Å, none at 6.94 Å and half at 9.94 Å", "energy_meV_per_magnetic_atom": -0.3}, {"order": "spins opposed in none of the Pu–Pu pairs at 4.01 Å, none at 6.94 Å and all at 9.94 Å", "energy_meV_per_magnetic_atom": -0.2}, {"order": "parallel spins", "energy_meV_per_magnetic_atom": 0}, {"order": "spins opposed in 1/3 of the Pu–Pu pairs at 4.01 Å, 2/3 at 6.94 Å and all at 9.94 Å", "energy_meV_per_magnetic_atom": 71}]}, "ground_state": {"method": "r²SCAN+rVV10", "program": "our DFT code", "energy_above_hull_meV_per_atom": 0}, "notes_on_the_results": {"notes": ["By their coarse meshes of k-points, the list's energies can be several meV off.", "The magnetic order is undecided, since the lowest states are too close to rank with confidence. One of them has opposed spins and no net moment, and the values are for another.", "No state is clearly lower than this one, of those found from seven collinear starts. The list's distances and energies, per Pu, are from rougher runs with fewer k-points, on the structure relaxed from parallel spins. With the two compared states relaxed and with the full k-points, the best other state (spins opposed in none of the pairs at 4.01 Å, none at 6.94 Å and all at 9.94 Å) lies 0.2 meV per Pu lower. That is so slight that parallel spins are shown by convention. The list leaves out further states, from +114 up.", "Spin–orbit coupling takes the ground state's density of states at the Fermi level from 0.33 to 0.42 per eV per atom."]}}